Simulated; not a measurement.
{"formula": "Ba3Al4O9", "space_group": "P-1", "property": "lattice thermal conductivity", "of": {"temperature_K": 600}, "method": {"name": "the phonons' Boltzmann equation with three-phonon, four-phonon and isotope scattering, and wave-like tunnelling between branches, on forces from r²SCAN", "program": "The DFT code, phono3py 4.13 and FourPhonon 1.3, with our own scripts for the force constants", "known_error": "In our test of r²SCAN near 300 K on 7 crystals with such strongly damped phonons, it was typically a factor of 1.4 from the measured value, and mostly too low."}, "notes": ["The crystal is taken as perfectly ordered, and any mixing of its elements on one kind of site, as in a solid solution, would usually lower the conductivity, and greatly if their masses differ widely.", "The conductivity is a mean over directions, for the perfect lattice as it is at 0 K, whether or not that survives to this temperature.", "The force constants were fitted to the forces in 142 randomly displaced supercells, with Born charges found by perturbation theory with r²SCAN.", "The strongest bonds set the cubic forces' share, which says little of a loosely held atom.", "The carriers' medians are weighted by the heat that each mode carries, and that of the free path needn't be the product of the other two. These medians follow whichever modes still carry the heat, so more scattering can raise them.", "Branches are counted from the lowest at each wavevector.", "The phonons' mesh has 175 wavevectors, and a listed mode's share of the heat is that of all its equivalent wavevectors together. The modes nearest Γ also stand for the longer waves that the mesh misses, so their shares, and those of the lowest frequencies, depend on the mesh. The four-phonon rates are sampled at random, so the lifetime and share of a mode that is scattered mostly that way can be far off.", "Tunnelling between branches is in the conductivity, and is left out of the shares of the heat and of the medians.", "An element's sites are numbered in the order in which the structure lists them.", "Wavevectors q are in the reciprocal axes of the conventional cell.", "The remaining notes are on the crystal's structure and ground state.", "The gap in r²SCAN is typically 20 to 30% too narrow, by our tests."], "caution": "Some of these results are doubtful; see the notes after them.", "values": {"conductivity_W_per_m_K": 1.6, "conductivity_by_axis_W_per_m_K": {"a": 1.3, "b": 1.7, "c": 1.8}, "principal_conductivities_W_per_m_K": [1.3, 1.6, 1.9], "isotopically_pure_conductivity_W_per_m_K": 1.6, "conductivity_in_100_nm_grains_W_per_m_K": 1.4, "conductivity_by_axis_within_one_100_nm_grain_W_per_m_K": {"a": 1.1, "b": 1.5, "c": 1.6}, "frequency_below_which_heat_is_carried_in_100_nm_grains_cm-1": {"50%": 46, "90%": 369}, "percent_of_heat_by_the_lowest_three_branches_in_100_nm_grains": 61, "lattice_thermal_diffusivity_mm2_per_s": 0.68, "isochoric_heat_capacity_MJ_per_m3_K": 2.37, "heat_carriers": {"median_free_path_nm": 19, "median_speed_km_per_s": 2.4, "median_lifetime_ps": 6.6, "percent_of_heat_capacity_that_carries_half_the_heat": 0.37}, "frequency_below_which_heat_is_carried_cm-1": {"50%": 40, "90%": 319}, "percent_of_heat_by_frequency_cm-1": {"0 to 50": 64, "50 to 100": 15, "100 to 150": 4, "150 to 200": 2, "200 to 250": 2, "250 to 300": 2, "300 to 350": 2, "350 to 400": 2, "400 to 450": 1, "450 to 500": 1, "over 500": 4}, "percent_of_heat_by_branch": {"1": 25, "2": 30, "3": 15, "4": 2, "5": 1, "6": 1, "7 to 96": 26}, "modes_that_carry_the_most_heat": [{"branch": 2, "at": "q = (0, 0, 1/5)", "equivalent_wavevectors": 2, "frequency_cm-1": 20, "speed_km_per_s": 2.6, "lifetime_ps": 47, "percent_of_heat": 5.0}, {"branch": 2, "at": "q = (0, 1/5, 0)", "equivalent_wavevectors": 2, "frequency_cm-1": 23, "speed_km_per_s": 2.7, "lifetime_ps": 29, "percent_of_heat": 4.0}, {"branch": 3, "at": "q = (0, 0, 1/5)", "equivalent_wavevectors": 2, "frequency_cm-1": 40, "speed_km_per_s": 5.2, "lifetime_ps": 9.6, "percent_of_heat": 3.9}, {"branch": 1, "at": "q = (0, 0, 1/5)", "equivalent_wavevectors": 2, "frequency_cm-1": 19, "speed_km_per_s": 2.6, "lifetime_ps": 30, "percent_of_heat": 3.1}, {"branch": 3, "at": "q = (1/7, 0, 0)", "equivalent_wavevectors": 2, "frequency_cm-1": 40, "speed_km_per_s": 4.8, "lifetime_ps": 7.7, "percent_of_heat": 2.7}, {"branch": 2, "at": "q = (1/7, 0, 0)", "equivalent_wavevectors": 2, "frequency_cm-1": 21, "speed_km_per_s": 2.8, "lifetime_ps": 24, "percent_of_heat": 2.7}, {"branch": 3, "at": "q = (1/7, 0, 1/5)", "equivalent_wavevectors": 2, "frequency_cm-1": 45, "speed_km_per_s": 4.6, "lifetime_ps": 6.8, "percent_of_heat": 2.2}, {"branch": 3, "at": "q = (0, 1/5, 0)", "equivalent_wavevectors": 2, "frequency_cm-1": 46, "speed_km_per_s": 4.5, "lifetime_ps": 5.8, "percent_of_heat": 2.2}], "heat_capacity_weighted_anharmonic_linewidth_percent_of_frequency": 4.2, "cubic_forces_at_classical_thermal_displacements_percent_of_harmonic": 22, "four_phonon_percent_of_heat_carrying_phonons_scattering": 17, "tunnelling_percent_of_conductivity": 36}, "structure": {"cell": {"a": 6.934, "b": 8.154, "c": 9.764, "alpha": 85.05, "beta": 73.61, "gamma": 73.7}, "sites": [["Ba", "2i", 0.0485, 0.0545, 0.1945], ["Ba", "2i", 0.1764, 0.5607, 0.1523], ["Ba", "2i", 0.3032, 0.2176, 0.4627], ["Al", "2i", 0.2607, 0.7221, 0.433], ["Al", "2i", 0.3338, 0.5581, 0.7323], ["Al", "2i", 0.414, 0.1848, 0.8057], ["Al", "2i", 0.4339, 0.8225, 0.9112], ["O", "2i", 0.0386, 0.7902, 0.371], ["O", "2i", 0.2044, 0.6995, 0.6196], ["O", "2i", 0.2317, 0.382, 0.7913], ["O", "2i", 0.2809, 0.0292, 0.8796], ["O", "2i", 0.2953, 0.6813, 0.8825], ["O", "2i", 0.3101, 0.2308, 0.1939], ["O", "2i", 0.3985, 0.5183, 0.3546], ["O", "2i", 0.4162, 0.7982, 0.0947], ["O", "2i", 0.4236, 0.8656, 0.3731]], "relaxed_in": "r²SCAN", "starting_structure": "a guess, made by putting other elements into another crystal's structure, and relaxing or resizing it with learned potentials"}, "ground_state": {"method": "r²SCAN", "program": "dft", "energy_above_hull_meV_per_atom": 0, "magnetic_order": "none"}, "notes_on_the_results": {"notes": ["The direction of the lowest principal value lies 4° from the normal to b and c.", "The conductivity would be 14% higher without four-phonon scattering, and unchanged in the relaxation-time approximation.", "Our own correction for the longest sound waves, which phono3py's mesh samples poorly, gives 13% of the conductivity.", "The grains' walls are taken to scatter every phonon. The conductivity in grains includes 0.58 W/(m K) of tunnelling, which was calculated again with the walls' scattering added to the modes' widths. The values by axis within one grain include tunnelling.", "Tunnelling isn't calculated again for the mean values without four-phonon scattering and with one isotope of each element, but is held at 0.58 W/(m K).", "By the fitted force constants, the lowest optical mode at Γ is 55 cm⁻¹, with 70% of its kinetic energy on Ba (31% on Ba3 and 29% on Ba2) and 21% on O; and the lowest mode of the waves that double the cell, at q = (1/2, 0, 0), is 37 cm⁻¹, with 67% of its kinetic energy on Ba (37% on Ba3 and 28% on Ba2), 20% on O and 13% on Al. Under 40 cm⁻¹ the fit can be off by tens of cm⁻¹, and can hide a weak instability. A mode can be low because its atoms are heavy, so these shares needn't show which atom is held most loosely.", "At 600 K its phonons are strongly damped. Heat then also shifts their frequencies, which is left out, and can change the value by a third or more.", "A separate calculation of its harmonic spectrum, by frozen waves, found no imaginary mode at its own wavevectors."]}, "run_times": {"this_property": ["Drawing of randomly displaced supercells: 6 s on 4 vCPUs (Intel Xeon).", "r²SCAN single point, 140 runs: from 8 s (96 atoms, 2 k-points) to 45 s (160 atoms, 4 k-points) on 16 vCPUs (AMD EPYC), summing to 42 min.", "r²SCAN single point, 6 runs (96 atoms, 1 k-point): 17 to 20 s each on 4 vCPUs (AMD EPYC), summing to 1.8 min.", "r²SCAN DFPT permittivity and Born charges with their ground state (32 atoms, 24 k-points, further k-points of its own for the field's response): 42 s on 16 vCPUs (AMD EPYC).", "phono3py and FourPhonon, phonon Boltzmann transport with three-phonon scattering and randomly sampled four-phonon processes, after a fit of force constants to given forces (32 atoms, 175 three-phonon q-points): 31 min on 32 vCPUs (AMD EPYC).", "Together these used 28 vCPU-hours."]}}